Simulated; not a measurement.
{"formula": "HfZr2Zn", "space_group": "P4/mmm", "property": "relaxed structure and formation energy", "method": {"name": "r²SCAN", "program": "dft", "known_error": "On alloys and other crystals with few anions or none in our tests, it missed measured formation enthalpies by 0.05 eV per atom and volumes by 1.5% on average. Its competing phases and elements may have used any of our builds. Put on one zero, their energies agreed within 0.13 meV per atom in nine of ten, but about one magnetic run in fifty ended in another state."}, "notes": ["A learned potential took the relaxation's first steps, and DFT finished it. No distortion of lower symmetry was looked for, except any that an order of spins or orbitals brings, so the crystal may be unstable against one.", "The values with spin–orbit coupling rest on a further run, with no atom moved. All the others leave it out.", "The hull is built from a list of measured and predicted phases of these elements, in the same method. Most of those were relaxed by a learned potential and then loosely by DFT, which in a few left the potential's cell as it was.", "In our tests the cohesive energies of 22 transition metals missed by 0.4 eV per atom on average, and a compound carries its elements' errors in proportion.", "The states at the Fermi level are averaged over about 0.1 eV.", "The formation energy is relative to hcp Hf, ω-Zr (lower in r²SCAN than its usual form) and hcp Zn.", "Our list of phases has no other structure of this formula, so none was compared."], "structure": {"cell": {"a": 3.212, "c": 8.07}, "sites": [["Hf", "1a", 0, 0, 0], ["Zr", "2h", 0.5, 0.5, 0.2719], ["Zn", "1b", 0, 0, 0.5]], "relaxed_in": "r²SCAN", "before_relaxation": {"source": "a calculated one from the Alexandria database", "space_group": "P4/mmm", "cell": {"a": 3.192, "c": 8.233}, "sites": [["Hf", "1a", 0, 0, 0], ["Zr", "2h", 0.5, 0.5, 0.2694], ["Zn", "1b", 0, 0, 0.5]]}}, "values": {"formation_energy_eV_per_atom": -0.139, "energy_above_hull_meV_per_atom": 34, "cohesive_energy_eV_per_atom": 4.94, "band_gap_eV": 0.0, "states_at_fermi_level_per_eV_per_atom": 1.04, "unenhanced_sommerfeld_coefficient_mJ_per_K2_per_mol_of_atoms": 2.45, "density_g_per_cm3": 8.51, "volume_Å3_per_atom": 20.81, "magnetic_order": "none", "formation_energy_with_spin_orbit_eV_per_atom": -0.143, "band_gap_with_spin_orbit_eV": 0.0, "states_at_fermi_level_with_spin_orbit_per_eV_per_atom": 1.02, "dimensions_of_bonding": 3, "is_polar": false, "nearest_neighbours_Å": {"Zr–Zn": 2.92, "Hf–Zr": 3.16}, "neighbours": {"Hf": "8 Zr at 3.16 Å and 4 Hf at 3.21 Å [cuboctahedron]", "Zr": "4 Zn at 2.92 Å, 4 Hf at 3.16 Å and 5 Zr (4 at 3.21 and 1 at 3.68 Å)", "Zn": "8 Zr at 2.92 Å and 4 Zn at 3.21 Å [cuboctahedron]"}, "lowest_mixture_of_other_formulas": [{"formula": "HfZr2", "space_group": "P6/mmm", "share_of_atoms": 0.45, "formation_energy_eV_per_atom": -0.03, "structure_is_from": "OQMD"}, {"formula": "ZrZn", "space_group": "Pm-3m", "share_of_atoms": 0.4, "formation_energy_eV_per_atom": -0.322, "structure_is_from": "the Materials Project"}, {"formula": "Hf2Zn", "space_group": "I4/mmm", "share_of_atoms": 0.15, "formation_energy_eV_per_atom": -0.202, "structure_is_from": "the Materials Project"}], "energy_above_that_mixture_meV_per_atom": 34}, "notes_on_the_results": {"notes": ["No lower state came from starting with parallel or opposed spins."]}, "run_times": {"relaxation_and_ground_state": ["The learned potential PET-MAD, first guess at the structure, which DFT may not use (4 atoms): 13 s on 4 vCPUs (Intel Xeon).", "r²SCAN single point, 18 runs: from 6 s (4 atoms, 384 k-points, light settings) to 18 s (8 atoms, 256 k-points, spin-polarised, light settings) on 4 vCPUs (AMD EPYC), summing to 3.4 min.", "r²SCAN relaxation (4 atoms, 432 k-points, 4 steps): 12 s on 4 vCPUs (AMD EPYC).", "r²SCAN relaxation (4 atoms, 2,560 k-points, 5 steps): 12 s on 16 vCPUs (AMD EPYC).", "r²SCAN single point with band energies (4 atoms, 576 k-points, bands at 234 k-points): 11 s on 4 vCPUs (AMD EPYC).", "r²SCAN single point with density of states (4 atoms, 2,000 k-points): 18 s on 4 vCPUs (AMD EPYC).", "r²SCAN+SOC single point with density of states (4 atoms, 2,000 k-points): 20 s on 16 vCPUs (AMD EPYC).", "Together these used 26 vCPU-minutes."]}}